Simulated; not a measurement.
{"material": "amorphous Ta₇₀Si₃₀ oxide", "family": "amorphous high-κ oxides", "design": {"base": "Ta", "second": "Si", "second_percent": 30, "third": null, "third_percent": 0, "fourth": null, "fourth_percent": 0, "nitrogen": 0}, "nominal_atomic_percent": {"O": 70.15, "Si": 8.96, "Ta": 20.9}, "method": "The learned potential PET-MAD-S 1.6 cooled 6 melts of about 100 atoms (starting temperature 4300 to 4500 K) at 95 to 99 K/ps, with its pressure corrected to DFT's, to 45% of their starting temperature, and then to 300 K in a few ps. r²SCAN+rVV10 then relaxed each glass's atoms and volume at 0 K. Springs kept the hot anions from pairing. So fast a quench leaves more disorder than a real glass has, and the composition may really crystallise or unmix. VASP then calculated the cells in r²SCAN+rVV10 at one k-point, without spin. A cell counts as relaxed if no force is over 0.15 eV/Å. A learned potential proposes how the ions follow a strain or a field, and directions in which it slides are pinned. That can leave one cell's modulus a fifth too high. The moduli are Voigt's averages, an upper bound. Neighbours are counted within 1.32 times the cation's usual distance to its three nearest anions, and their means are over the cations. The mean bond length averages each kind of bond's median. The formation energy is from the elements' crystals and molecules, whose runs had their own cutoff and k-meshes, with no correction. The electrons' responses are plain r²SCAN's. The spectrum is of independent electrons on a finer mesh, with the empty bands raised by HSE06's shift. Tauc's line is fitted where α is 30,000 to 200,000 per cm, and no gap is given where it ends well below the cells' lowest transitions. The index is at 633 nm, from ε∞ in a finite field, with that spectrum's dispersion.", "check_against_measurements": {"summary": "Against measurements on dense films and bulk glasses of oxides and oxynitrides, this method's mean error, and its root-mean-square error in a change, were: density 1% low and 5% (45 cases); Young's modulus 18% low and 21% (29 cases); index 1% high and 3% (34 cases); dielectric constant κ 3% low and 37% (76 cases); Tauc gap 13% low and 23% (31 cases, and 1 with no value). Over amorphous materials of all sorts, they were 1% high and 2% for 50 bond lengths, and 1% high and 13% for 53 coordination numbers. No formation energy or thermal conductivity was compared.", "properties": {"density": {"bar": "met", "least_change_taken_as_resolved": "12%"}, "Young's modulus": {"bar": "missed, with an error in a change of 21% (23% among films), against a bar of 11% and 64% for predicting no change", "least_change_taken_as_resolved": "26%"}, "refractive index": {"bar": "missed, with an error in a change of 4.1% among films, against a bar of 3.5% and 19% for predicting no change", "least_change_taken_as_resolved": "7%"}, "dielectric constant κ": {"bar": "missed, with an error in a change of 37% (45% among films), against a bar of 15% and 90% for predicting no change", "least_change_taken_as_resolved": "57%"}, "Tauc gap": {"bar": "missed, with an error in a change of 23%, against a bar of 9% and 39% for predicting no change", "least_change_taken_as_resolved": "26%"}, "mean bond length": {"bar": "missed, with an error in a change of 2.7% among films, against a bar of 2% and 22% for predicting no change", "least_change_taken_as_resolved": "4%"}, "mean coordination number": {"bar": "missed, with an error in a change of 13% (15% among films), against a bar of 10% and 69% for predicting no change", "least_change_taken_as_resolved": "17%"}}}, "density_g_per_cm3": {"mean": 6.036, "standard_error": 0.04, "cells": 6}, "youngs_modulus_gpa": {"mean": 91.143, "standard_error": 3.435, "cells": 6}, "refractive_index": {"mean": 1.929, "standard_error": 0.004, "cells": 4}, "static_dielectric_constant": {"mean": 13.237, "standard_error": 0.457, "cells": 4}, "tauc_gap_ev": {"mean": 4.929, "standard_error": 0.022, "cells": 4}, "mean_coordination": {"mean": 5.139, "standard_error": 0.046, "cells": 6}, "mean_bond_length_angstrom": {"mean": 1.866, "standard_error": 0.004, "cells": 6}, "formation_energy_ev_per_atom": {"mean": -3.008, "standard_error": 0.006, "cells": 6}, "reuss_lower_bound_on_youngs_modulus_gpa": 79.418, "neighbours": {"O": {"Si": {"number": 0.513, "median_distance_angstrom": 1.621}, "Ta": {"number": 1.674, "median_distance_angstrom": 1.941}}, "Si": {"O": {"number": 4.019, "median_distance_angstrom": 1.621}}, "Ta": {"O": {"number": 5.619, "median_distance_angstrom": 1.941}}}, "spectrum": {"note": "Near and below the gap it includes the defect states that so fast a quench leaves.", "photon_energy_ev": [3.9, 4.4, 4.9, 5.4, 5.9, 6.4, 6.9, 7.4, 7.9], "epsilon_2": [0.0, 0.0, 0.033, 0.755, 2.517, 4.01, 4.457, 4.17, 3.591]}, "notes_on_the_results": {"remarks": ["HSE06's highest filled and lowest empty levels at Γ, which may be a defect's, lie 4.94, 4.98, 4.91, 4.89 eV apart in the cells. It puts the six levels on each side of the gap 1.08 eV further apart, on average, than r²SCAN does.", "Tauc's line is fitted to the cells' mean r²SCAN spectrum of independent electrons, raised by that much, where α is 30,000 to 200,000 cm⁻¹. α first reaches 10,000 cm⁻¹ at 5.05 eV and 100,000 cm⁻¹ at 5.45 eV.", "The cells' own indices are 1.942, 1.922, 1.925, 1.926, and those cells' mean density is 5.997 g/cm³."]}, "run_times": ["melt and quench on the learned potential PET-MAD-S 1.6 (with VASP's single points, to correct its pressure), 6 runs (97 to 104 atoms): 3,472 to 9,896 s each on 4 vCPUs (AMD EPYC, Intel Xeon).", "r²SCAN+rVV10 relaxation in VASP, 6 runs (97 to 104 atoms): 358 to 1,567 s each on 16 vCPUs (AMD EPYC, Intel Xeon).", "r²SCAN response to a field in VASP, 4 runs (97 to 104 atoms): 1,051 to 2,190 s each on 16 vCPUs (AMD EPYC, Intel Xeon).", "r²SCAN+rVV10 force constants in VASP, 4 runs (97 to 104 atoms): 656 to 841 s each on 16 vCPUs (AMD EPYC, Intel Xeon).", "r²SCAN+rVV10 elastic constants in VASP, 6 runs (97 to 104 atoms): 760 to 1,418 s each on 16 vCPUs (AMD EPYC, Intel Xeon).", "HSE06 levels in VASP, 4 runs (97 to 104 atoms): 183 to 288 s each on 16 vCPUs (AMD EPYC, Intel Xeon).", "r²SCAN optical spectrum in VASP, 4 runs (97 to 104 atoms): 427 to 1,349 s each on 16 vCPUs (AMD EPYC, Intel Xeon)."]}